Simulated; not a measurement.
{"formula": "BiVO4", "space_group": "I4_1/a", "property": "point defect", "of": {"defect": "Cl on O's site"}, "method": {"name": "HSE06 supercell at one k-point, with the atoms held where r²SCAN left them after a search in PBEsol, and corrected for its size", "program": "VASP 6.6.1, with our DFT code for the band gap and the permittivities, and pydefect 0.10.1 for the correction", "known_error": "Twenty donors' levels were 0.13 eV from measured ones on average, but the eight deeper than 0.1 eV were 0.3 off and the worst 1.2."}, "notes": ["Only the nearest neighbours are listed, so longer bonds may be left out.", "In such a compound of Bi and V, HSE06's gap may be too wide as well as too narrow, and the levels' depths err with it.", "The remaining notes are on the crystal's structure and ground state.", "With spin–orbit coupling a gap in r²SCAN is usually too narrow, so it needn't be nearer the real one than the gap without."], "structure": {"origin_choice": 2, "cell": {"a": 5.121, "c": 11.621}, "sites": [["Bi", "4a", 0, 0.25, 0.125], ["V", "4b", 0, 0.25, 0.625], ["O", "16f", 0.1391, 0.0011, 0.7037]], "relaxed_in": "r²SCAN", "starting_structure": "a calculated one from the Materials Project"}, "values": {"host_band_gap_eV": 3.29, "stable_charges": [1, 0], "transition_levels": [{"charges": "+1/0", "above_valence_band_eV": 1.88, "below_conduction_band_eV": 1.41}]}, "ground_state": {"method": "r²SCAN", "program": "our DFT code", "energy_above_hull_meV_per_atom": 0, "magnetic_order": "none"}, "notes_on_the_results": {"notes": ["Charges from +1 to −1 were calculated, in a supercell of 60 atoms whose images lie 10.0 Å apart. There, at one mean-value k-point, away from Γ, VASP relaxed eight defect structures with PBEsol, and then, with r²SCAN, the best at each charge that the defect held. A relaxation stops, often at its first step in the second functional, once it is predicted to gain under 4 meV more in the first or 8 meV in the second, and that gain is counted. One that runs out of steps may have up to 50 meV left. The size correction (after Kumagai and Oba) uses a static permittivity of 67 to 90 by axis. Of two sites it is on the one that is lowest at a charge of +1, by 0.01 eV in PBEsol. Its other charges were started only there, and on another site its levels may differ.", "VASP then ran HSE06 on two of the defect's structures and on the perfect cell, with the atoms held. Those are the states that were stable in r²SCAN or might become so, and the hybrid hasn't tested any other charge. The valence-band top is the perfect cell's highest level, moved by r²SCAN's step from its k-point to the true top, and the gap of 3.3 eV is HSE06's by our DFT code. These values leave out spin–orbit coupling, which narrows the ground state's gap by 0.14 eV.", "As the Fermi level rises through the gap, the defect's charge goes from +1 to 0. (+1/0) lies 1.88 eV above the valence-band top and 1.41 eV below the conduction-band bottom. No negative state was found to be stable in the gap.", "Counting from the valence-band top, the study from r²SCAN's energies, in the same gap, has (+1/0) at 2.23 eV.", "At a charge of +1, it has 1 V at 2.38 Å, 2 Bi at 2.70 to 2.78 Å and 4 O at 2.80 to 2.90 Å, where O had 1 V at 1.72 Å, 2 Bi at 2.43 to 2.47 Å and 4 O at 2.77 Å, and one V atom has moved 0.8 Å away from the defect's site. At a charge of 0, with one unpaired electron and 86% of the atoms' spin on one V, it has 1 V at 2.34 Å, 2 Bi at 2.72 to 2.76 Å and 1 O at 2.82 Å, where O had 1 V at 1.72 Å, 2 Bi at 2.43 to 2.47 Å and 1 O at 2.78 Å, and one V atom has moved 0.8 Å away from the defect's site.", "The remaining notes are on the crystal's structure and ground state.", "The crystal's relaxation began in space group C2/c with 12 atoms in the primitive cell, and ended within 0.03 Å of the higher symmetry of space group I4_1/a.", "Without spin–orbit coupling, a wide gap in r²SCAN of an oxide of Bi is typically within about 10% of the measured edge of absorption."]}, "run_times": {"this_property": ["Our DFT code, r²SCAN single point, 2 runs (12 atoms): 6 s (75 k-points) and 16 s (256 k-points) on 4 vCPUs (AMD EPYC).", "Our DFT code, r²SCAN single point with band energies (12 atoms, 75 k-points, bands at 125 k-points): 9 s on 16 vCPUs (AMD EPYC).", "Our DFT code, r²SCAN single point with band energies (12 atoms, 128 k-points, bands at 4 k-points): 12 s on 4 vCPUs (AMD EPYC).", "Our DFT code, HSE06 single point with band energies (12 atoms, 75 k-points, bands at 7 k-points): 92 s on 16 vCPUs (AMD EPYC).", "Our DFT code, r²SCAN DFPT Γ-point phonons, permittivity and Born charges with their ground state (12 atoms, 96 k-points, further k-points of its own for the field's response): 28 s on 16 vCPUs (AMD EPYC).", "Our DFT code, r²SCAN DFPT Γ-point phonons with their ground state (12 atoms, 384 k-points): 54 s on 16 vCPUs (AMD EPYC).", "pydefect, finite-size charge corrections, 8 runs: 2 to 3 s each on 4 vCPUs (AMD EPYC), summing to 22 s.", "Its runs, timed or not, include those on the perfect crystal, and the semilocal search for the defect's structures."]}}